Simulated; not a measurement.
{"formula": "Mg2AlTaN4", "space_group": "Pmn2_1", "property": "lattice thermal conductivity", "of": {"temperature_K": 600}, "method": {"name": "the phonons' Boltzmann equation with three-phonon, four-phonon and isotope scattering, and wave-like tunnelling between branches, on forces from r²SCAN", "program": "The DFT code, phono3py 4.13 and FourPhonon 1.3, with our own scripts for the force constants", "known_error": "In our test of r²SCAN near 300 K on 44 crystals that are bonded in three dimensions, it lay typically 13% above single crystals' measured values and 50% above polycrystals', and one in ten was off by a factor of 2."}, "notes": ["The conductivity is a mean over directions, for the perfect lattice as it is at 0 K, whether or not that survives to this temperature.", "The force constants were fitted to the forces in 86 randomly displaced supercells, with Born charges found by perturbation theory with r²SCAN.", "The strongest bonds set the cubic forces' share, which says little of a loosely held atom.", "The carriers' medians are weighted by the heat that each mode carries, and that of the free path needn't be the product of the other two. These medians follow whichever modes still carry the heat, so more scattering can raise them.", "Branches are counted from the lowest at each wavevector.", "The phonons' mesh has 441 wavevectors, and a listed mode's share of the heat is that of all its equivalent wavevectors together. The modes nearest Γ also stand for the longer waves that the mesh misses, so their shares, and those of the lowest frequencies, depend on the mesh.", "Tunnelling between branches is in the conductivity, and is left out of the shares of the heat and of the medians.", "The crystal is taken as perfectly ordered, and any mixing of its elements on one kind of site, as in a solid solution, would usually lower the conductivity, and greatly if their masses differ widely.", "Wavevectors q are in the reciprocal axes of the conventional cell.", "The values leave out spin–orbit coupling.", "The remaining notes are on the crystal's structure and ground state.", "The gap in r²SCAN is typically 20 to 30% too narrow, by our tests."], "values": {"conductivity_W_per_m_K": 20, "conductivity_by_axis_W_per_m_K": {"a": 22, "b": 18, "c": 21}, "isotopically_pure_conductivity_W_per_m_K": 21, "conductivity_in_100_nm_grains_W_per_m_K": 9.5, "conductivity_by_axis_within_one_100_nm_grain_W_per_m_K": {"a": 11, "b": 7.3, "c": 11}, "frequency_below_which_heat_is_carried_in_100_nm_grains_cm-1": {"50%": 100, "90%": 312}, "percent_of_heat_by_the_lowest_three_branches_in_100_nm_grains": 64, "lattice_thermal_diffusivity_mm2_per_s": 6.8, "isochoric_heat_capacity_MJ_per_m3_K": 3.01, "heat_carriers": {"median_free_path_nm": 150, "median_speed_km_per_s": 3.6, "median_lifetime_ps": 34, "percent_of_heat_capacity_that_carries_half_the_heat": 0.62}, "frequency_below_which_heat_is_carried_cm-1": {"50%": 69, "90%": 234}, "percent_of_heat_by_frequency_cm-1": {"0 to 50": 28, "50 to 100": 46, "100 to 150": 14, "150 to 200": 0, "200 to 250": 3, "250 to 300": 4, "300 to 350": 2, "over 350": 3}, "percent_of_heat_by_branch": {"1": 30, "2": 33, "3": 20, "4": 3, "5": 2, "6": 1, "7 to 48": 12}, "modes_that_carry_the_most_heat": [{"branch": 2, "at": "q = (1/7, 1/7, 1/9)", "equivalent_wavevectors": 8, "frequency_cm-1": 51, "speed_km_per_s": 3.9, "lifetime_ps": 82, "percent_of_heat": 3.4}, {"branch": 3, "at": "q = (1/7, 0, 0)", "equivalent_wavevectors": 2, "frequency_cm-1": 53, "speed_km_per_s": 7.0, "lifetime_ps": 74, "percent_of_heat": 3.1}, {"branch": 1, "at": "q = (1/7, 1/7, 0)", "equivalent_wavevectors": 4, "frequency_cm-1": 42, "speed_km_per_s": 3.8, "lifetime_ps": 120, "percent_of_heat": 2.6}, {"branch": 2, "at": "q = (1/7, 0, 1/9)", "equivalent_wavevectors": 4, "frequency_cm-1": 38, "speed_km_per_s": 3.8, "lifetime_ps": 120, "percent_of_heat": 2.4}, {"branch": 3, "at": "q = (0, 1/7, 0)", "equivalent_wavevectors": 2, "frequency_cm-1": 57, "speed_km_per_s": 6.7, "lifetime_ps": 55, "percent_of_heat": 2.4}, {"branch": 1, "at": "q = (0, 0, 1/9)", "equivalent_wavevectors": 2, "frequency_cm-1": 28, "speed_km_per_s": 3.9, "lifetime_ps": 190, "percent_of_heat": 2.4}, {"branch": 2, "at": "q = (0, 1/7, 1/9)", "equivalent_wavevectors": 4, "frequency_cm-1": 39, "speed_km_per_s": 3.6, "lifetime_ps": 120, "percent_of_heat": 2.4}, {"branch": 2, "at": "q = (0, 0, 1/9)", "equivalent_wavevectors": 2, "frequency_cm-1": 28, "speed_km_per_s": 3.9, "lifetime_ps": 190, "percent_of_heat": 2.4}], "heat_capacity_weighted_anharmonic_linewidth_percent_of_frequency": 1.1, "cubic_forces_at_classical_thermal_displacements_percent_of_harmonic": 20, "four_phonon_percent_of_heat_carrying_phonons_scattering": 5, "tunnelling_percent_of_conductivity": 2}, "structure": {"cell": {"a": 6.572, "b": 5.822, "c": 5.156}, "sites": [["Mg", "4b", 0.2498, 0.1669, 0], ["Al", "2a", 0, 0.3327, 0.4915], ["Ta", "2a", 0, 0.6586, 0.9934], ["N", "2a", 0, 0.3492, 0.1252], ["N", "2a", 0, 0.6388, 0.6194], ["N", "4b", 0.2466, 0.1827, 0.589]], "relaxed_in": "r²SCAN", "starting_structure": "a calculated one from the Alexandria database"}, "ground_state": {"method": "r²SCAN", "program": "dft", "energy_above_hull_meV_per_atom": 54, "magnetic_order": "none"}, "notes_on_the_results": {"notes": ["The conductivity would be 5% higher without four-phonon scattering, and 1% lower in the relaxation-time approximation.", "Our own correction for the longest sound waves, which phono3py's mesh samples poorly, gives 16% of the conductivity.", "The grains' walls are taken to scatter every phonon. The conductivity in grains includes 0.36 W/(m K) of tunnelling, which was calculated again with the walls' scattering added to the modes' widths. The values by axis within one grain include tunnelling.", "By the fitted force constants, the lowest optical mode at Γ is 123 cm⁻¹, moving the atoms mostly along a, with 80% of its kinetic energy on Ta and 11% on N; and the lowest mode of the waves that double the cell, at q = (0, 1/2, 0), is 71 cm⁻¹, moving the atoms mostly along a, with 65% of its kinetic energy on Ta, 16% on N and 10% on Mg. A mode can be low because its atoms are heavy, so these shares needn't show which atom is held most loosely.", "A separate calculation of its harmonic spectrum, by frozen waves, found no imaginary mode at its own wavevectors."]}, "run_times": {"this_property": ["Drawing of randomly displaced supercells: 2 s on 4 vCPUs (AMD EPYC).", "r²SCAN single point, 62 runs: from 5 s (64 atoms, 6 k-points) to 22 s (80 atoms, 4 k-points) on 16 vCPUs, summing to 9.7 min.", "r²SCAN single point, 28 runs: from 10 s (48 atoms, 4 k-points) to 19 s (48 atoms, 2×2×2 k-mesh) on 4 vCPUs (AMD EPYC), summing to 6.8 min.", "r²SCAN DFPT permittivity and Born charges with their ground state (16 atoms, 48 k-points, further k-points of its own for the field's response): 14 s on 16 vCPUs (AMD EPYC).", "phono3py and FourPhonon, phonon Boltzmann transport with three-phonon scattering and randomly sampled four-phonon processes, after a fit of force constants to given forces (16 atoms, 441 three-phonon q-points): 3.9 min on 16 vCPUs (AMD EPYC).", "Together these used 4.1 vCPU-hours."]}}